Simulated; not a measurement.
{"formula": "AgAs2", "space_group": "P2_1/c", "property": "electric field gradients and quadrupole couplings", "method": {"name": "r²SCAN", "program": "dft", "known_error": "In our tests on 74 crystals, 83 quadrupole couplings of various elements lay typically 10% from the measured ones, and within 25% four times in five, though small ones can be far off."}, "notes": ["The gradients are for atoms at rest. Vzz is the tensor's principal value of largest size. A coupling is the size of eQVzz/h, for the isotope's tabulated quadrupole moment Q (Stone, IAEA, INDC(NDS)-0833, 2021). A site's number counts its element's sites in the structure's order."], "structure": {"cell": {"a": 6.414, "b": 5.491, "c": 8.444, "beta": 112.67}, "sites": [["Ag", "4e", 0.152, 0.0236, 0.4173], ["As", "4e", 0.2544, 0.7284, 0.7], ["As", "4e", 0.4022, 0.1071, 0.0803]], "relaxed_in": "r²SCAN", "starting_structure": "a calculated one from the Alexandria database"}, "values": {"sites": {"Ag": {"Vzz_1e21_V_per_m2": -6.95, "asymmetry": 0.69}, "As1": {"Vzz_1e21_V_per_m2": -21.9, "asymmetry": 0.56, "Vzz_axis": "at 87° to its shortest bond (to As)", "isotope": "75As", "quadrupole_coupling_size_MHz": 165, "highest_NQR_line_MHz": 86.7}, "As2": {"Vzz_1e21_V_per_m2": -15.1, "asymmetry": 0.17, "Vzz_axis": "towards a neighbouring Ag", "isotope": "75As", "quadrupole_coupling_size_MHz": 114, "highest_NQR_line_MHz": 57.1}}}, "ground_state": {"method": "r²SCAN", "program": "dft", "energy_above_hull_meV_per_atom": 33, "magnetic_order": "none"}, "notes_on_the_results": {"notes": ["By Löwdin's projections, As1's p orbital along the axis of Vzz holds 1.54 electrons, and the two across it 1.05 each on average; As2's p orbital along the axis of Vzz holds 1.32 electrons, and the two across it 0.99 each on average. These counts move charge from anions to cations, so they compare only between sites with like neighbours, and to about 0.03 electron. In our tests such counts followed large changes of a gradient, but not always those of about 10%.", "The remaining notes are on the crystal's structure and ground state.", "At its size, the gap in r²SCAN is typically 20 to 40% too narrow, by our tests, and can be under half the real one."]}, "run_times": {"this_property": ["r²SCAN single point with electric field gradients (12 atoms, 150 k-points): 26 s on 4 vCPUs (AMD EPYC).", "r²SCAN single point (12 atoms, 150 k-points): 39 s on 4 vCPUs (AMD EPYC).", "Together these used 4.3 vCPU-minutes."]}}